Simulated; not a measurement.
{"formula": "Ti3FeIr2GaAl2", "space_group": "Amm2", "property": "Mössbauer parameters", "of": {"nucleus": "193Ir"}, "method": {"name": "r²SCAN", "program": "dft", "known_error": "These runs use the DFT code's usual PAW data, as the ground state did."}, "notes": ["The hyperfine field rests on the calculated magnetic order, leaves out its orbital and dipolar parts, which can be as large, and isn't given as a value. It has hardly been tested at this nucleus, and may be several times off.", "Spin–orbit coupling is left out, which can move the gradients at and beside Ir. In our tests it moved some heavy elements' by next to nothing, and Bi's in Bi₂Se₃ by over half.", "The gradients are those of the magnetic state, whose order, uneven filling of the orbitals or slight distortion can give a site a gradient or an asymmetry that the structure's symmetry forbids.", "The remaining notes are on the crystal's structure and ground state.", "r²SCAN puts the magnetic metals Cr, Fe and Co too low in energy beside many of their compounds, so one that has been made can seem unstable, most of all where that element is among its competing phases.", "r²SCAN can give a metal moments that are too large, or that the real one lacks, and can choose the wrong order."], "caution": "The crystal's structure or ground state is in some doubt; see the notes after the results.", "structure": {"cell": {"a": 5.923, "b": 12.434, "c": 7.208}, "sites": [["Ti", "4c", 0.2502, 0, 0.4325], ["Ti", "8f", 0.2499, 0.1864, 0.001], ["Fe", "4c", 0.2853, 0, 0.8129], ["Ir", "4d", 0, 0.169, 0.3154], ["Ir", "4e", 0.5, 0.1687, 0.3152], ["Ga", "2a", 0, 0, 0.0857], ["Ga", "2b", 0.5, 0, 0.1035], ["Al", "4d", 0, 0.1353, 0.675], ["Al", "4e", 0.5, 0.1447, 0.6668]], "relaxed_in": "r²SCAN", "starting_structure": "a calculated one from the Open Quantum Materials Database"}, "values": {"sites": {"Ir1": {"isomer_shift_mm_per_s": 1.22, "quadrupole_splitting_mm_per_s": 2.5, "Vzz_1e21_V_per_m2": 15.9, "asymmetry": 0.36, "Vzz_axis": "along a", "contact_hyperfine_field_T": null}, "Ir2": {"isomer_shift_mm_per_s": 1.31, "quadrupole_splitting_mm_per_s": 2.82, "Vzz_1e21_V_per_m2": 18.2, "asymmetry": 0.18, "Vzz_axis": "along a", "contact_hyperfine_field_T": null}}, "mean_isomer_shift_mm_per_s": 1.26}, "ground_state": {"method": "r²SCAN", "program": "dft", "energy_above_hull_meV_per_atom": 75, "magnetic_order": "ferromagnetic", "kind_of_order_is_decided_in_this_method": false}, "notes_on_the_results": {"notes": ["The parameters are for atoms at rest. Velocities are for the γ ray of 73 keV. The splitting has the sign of eQVzz, for the ground level's tabulated quadrupole moment Q of +751 mb (Stone, IAEA, INDC(NDS)-0833, 2021). A site's number counts its element's sites in the structure's order.", "At Ir1 the calculation gives a contact hyperfine field of −3.6 T, counted as positive along the crystal's net spin moment.", "At Ir2 the calculation gives a contact hyperfine field of −7.9 T, counted as positive along the crystal's net spin moment.", "By Löwdin's projections in the DFT code, Ir1's d orbitals hold 7.99 electrons, and dxy + dx²−y² − (dxz + dyz)/2 − dz² is +0.10, with z along the axis of Vzz; Ir2's d orbitals hold 8.01 electrons, and dxy + dx²−y² − (dxz + dyz)/2 − dz² is +0.09, with z along the axis of Vzz. These counts move charge from anions to cations, so they compare only between sites with like neighbours, and to about 0.03 electron. A positive imbalance makes Vzz more positive, but uneven p orbitals, which aren't counted, often outweigh it.", "The isomer shift is against Ir metal, from the density at the nucleus by a straight line that is fitted to the measured shifts of 7 sites. So few sites make the known error itself unsure, and five of them are complex ions, which we calculated in salts of our own choice.", "The remaining notes are on the crystal's structure and ground state.", "The crystal's relaxation began in space group Amm2 with 9 atoms in the primitive cell, and didn't keep that symmetry.", "The magnetic order is undecided, since an order that lay near or below parallel spins in rougher runs has no final run on this structure."]}, "run_times": {"this_property": ["r²SCAN single point with electric field gradients (36 atoms, 180 k-points, spin-polarised): 3.4 min on 16 vCPUs (Intel Xeon).", "r²SCAN single point with electric field gradients on a coarser k-mesh as a check (36 atoms, 108 k-points, spin-polarised): 98 s on 16 vCPUs (Intel Xeon).", "r²SCAN single point (36 atoms, 180 k-points, spin-polarised): 14 min on 16 vCPUs (Intel Xeon).", "Together these used 5.2 vCPU-hours."]}}